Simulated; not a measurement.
{"formula": "Ag2GeO3", "space_group": "Cmc2_1", "property": "electric field gradients and quadrupole couplings", "method": {"name": "r²SCAN", "program": "dft", "known_error": "In our tests on 74 crystals, 83 quadrupole couplings of various elements lay typically 10% from the measured ones, and within 25% four times in five, though small ones can be far off."}, "notes": ["The gradients are for atoms at rest. Vzz is the tensor's principal value of largest size. A coupling is the size of eQVzz/h, for the isotope's tabulated quadrupole moment Q (Stone, IAEA, INDC(NDS)-0833, 2021). A site's number counts its element's sites in the structure's order.", "The remaining notes are on the crystal's structure and ground state.", "r²SCAN puts Cu's and Ag's filled d levels too high, so such a compound's gap is typically 0.8 to 1.5 eV too narrow, and can close."], "caution": "Some of these results are doubtful; see the notes after them.", "values": {"sites": {"Ag": {"Vzz_1e21_V_per_m2": 8.4, "asymmetry": 0.85}, "Ge": {"Vzz_1e21_V_per_m2": -8.72, "asymmetry": 0.58, "isotope": "73Ge", "quadrupole_coupling_size_MHz": 41.3, "highest_NQR_line_MHz": 6.7}, "O1": {"Vzz_1e21_V_per_m2": 10.3, "asymmetry": 0.92, "Vzz_axis": "at 27° to its shortest bond (to Ge)", "isotope": "17O", "quadrupole_coupling_size_MHz": 6.37, "highest_NQR_line_MHz": 1.71}, "O2": {"Vzz_1e21_V_per_m2": 7.58, "asymmetry": 0.64, "Vzz_axis": "towards a neighbouring Ge", "isotope": "17O", "quadrupole_coupling_size_MHz": 4.69, "highest_NQR_line_MHz": 1.32}}}, "structure": {"cell": {"a": 9.841, "b": 6.78, "c": 5.134}, "sites": [["Ag", "8b", 0.1498, 0.093, 0], ["Ge", "4a", 0, 0.3605, 0.502], ["O", "4a", 0, 0.4026, 0.1563], ["O", "8b", 0.1485, 0.2372, 0.5809]], "relaxed_in": "r²SCAN", "starting_structure": "a calculated one from the Open Quantum Materials Database"}, "ground_state": {"method": "r²SCAN", "program": "dft", "energy_above_hull_meV_per_atom": 41, "magnetic_order": "none"}, "notes_on_the_results": {"notes": ["By Löwdin's projections, O1's p orbital along the axis of Vzz holds 1.51 electrons, and the two across it 1.78 each on average; O2's p orbital along the axis of Vzz holds 1.57 electrons, and the two across it 1.76 each on average. These counts move charge from anions to cations, so they compare only between sites with like neighbours, and to about 0.03 electron. In our tests such counts followed large changes of a gradient, but not always those of about 10%.", "Where the asymmetry is near 1, Vzz's sign and axis say little.", "The remaining notes are on the crystal's structure and ground state.", "Another structure of this formula, one from the Materials Project in space group P2_12_12_1, lies 26 meV per atom below the crystal."]}, "run_times": {"this_property": ["r²SCAN single point with electric field gradients (12 atoms, 240 k-points): 18 s on 4 vCPUs (AMD EPYC).", "r²SCAN single point (12 atoms, 240 k-points): 29 s on 4 vCPUs (AMD EPYC).", "Together these used 3.1 vCPU-minutes."]}}